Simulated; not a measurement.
{"formula": "SnO2", "space_group": "P4_2/mnm", "property": "relaxed structure and ground state", "method": {"name": "r²SCAN", "program": "dft", "spin_orbit_shift_from": {"band gap": "r²SCAN+SOC", "formation energy": "r²SCAN+SOC"}, "in_general": "The crystal is relaxed with density functional theory in a plane-wave PAW code, using r²SCAN, a meta-GGA functional, with spin. DFT starts from a learned potential's guess (PET-MAD or PET-OMat) where that lies near the starting structure, and from the starting structure too where the guess goes far. A few collinear magnetic orders are tried wherever a moment survives, and the relaxation keeps the starting symmetry unless such an order lowers it. All this is at 0 K, for perfectly ordered crystals, without zero-point energy, spin–orbit coupling, a Hubbard U or long-range dispersion forces."}, "structure": {"cell": {"a": 4.76, "c": 3.201}, "sites": [["Sn", "2a", 0, 0, 0], ["O", "4f", 0.3059, 0.3059, 0]], "relaxed_in": "r²SCAN", "starting_structure": "a measured one from the Crystallography Open Database", "before_relaxation": {"space_group": "P4_2/mnm", "cell": {"a": 4.737, "c": 3.186}, "sites": [["Sn", "2a", 0, 0, 0], ["O", "4f", 0.3056, 0.3056, 0]]}}, "values": {"volume_Å3_per_atom": 12.09, "density_g_per_cm3": 6.9, "formation_energy_eV_per_atom": -1.869, "cohesive_energy_eV_per_atom": 4.85, "band_gap_eV": 1.77, "least_direct_gap_eV": 1.77, "formation_energy_with_spin_orbit_eV_per_atom": -1.861, "band_gap_with_spin_orbit_eV": 1.77, "magnetic_order": "none"}, "measured": ["Measured at an unlisted temperature: a = 4.737 Å and c = 3.186 Å (Bolzan et al., Acta Crystallographica B, 1997; COD 2101853). The relaxed volume is 1.4% larger. In the measured cell, the relaxed fractional coordinates put every atom within 0.01 Å of its measured place."], "notes_on_the_results": {"notes": ["Relaxed SnO₂: space group P4_2/mnm, 6 atoms in the primitive cell, 12.09 Å³ per atom, 6.90 g/cm³", "Neighbours: Sn has 6 O (2 at 2.06 and 4 at 2.07 Å) [SnO₆ octahedron, angles 78 to 102°]. O has 3 Sn (1 at 2.06 and 2 at 2.07 Å). The shortest Sn–Sn distance is 3.20 Å.", "Formation energy: −1.869 eV per atom, from grey Sn (space group Fd-3m) and O₂ molecules.", "Magnetism: no moments survive from a start with parallel spins.", "Band gap (r²SCAN): 1.77 eV, direct, at Γ.", "Band gap in r²SCAN, with spin–orbit coupling: 1.77 eV, against 1.77 eV without it. With it the gap is direct, or nearly so.", "In r²SCAN the coupling raises the formation energy by 0.008 eV per atom, to −1.861."]}, "run_times": {"this_calculation": ["r²SCAN single point, 3 runs (6 atoms): from 2 s (72 k-points) to 7 s (175 k-points, spin-polarised) on 4 vCPUs (Intel Xeon), summing to 13 s.", "r²SCAN relaxation (6 atoms, 175 k-points, 4 steps): 6 s on 4 vCPUs (Intel Xeon).", "r²SCAN single point with band energies, 2 runs (6 atoms, 175 k-points): 3 s (bands at 3 k-points) and 4 s (bands at 93 k-points) on 4 vCPUs (Intel Xeon).", "r²SCAN+SOC single point with band energies (6 atoms, 72 k-points, bands at 9 k-points): 10 s on 4 vCPUs (Intel Xeon).", "Together these used 2.4 vCPU-minutes."]}}